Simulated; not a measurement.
{"formula": "ScMgAu2Si2", "space_group": "P-6m2", "property": "orbital make-up of the electronic states", "method": {"name": "r²SCAN, with Löwdin's projections of the states", "program": "our DFT code", "known_error": "In our tests on 61 crystals, our DFT code and VASP agreed within 0.05 eV on a centre and 1 point on a share nine times in ten, but another choice of orbitals often changes a share by 10 to 60% of itself, and typically moves a centre by 0.1 eV, or by 0.3 for an early metal's d and 0.7 for a metal's p."}, "notes": ["Our DFT code projects the states on free atoms' orbitals, made orthogonal by Löwdin's method, and our own script averages over energy, so counts and shares are approximate.", "A shell's centre is the mean energy of the middle 80% of its filled states, over all its element's atoms, and its marks are the means around their 10% and 90% points. Its count includes its share of the bonds, so a formally empty shell has one too.", "Energies are from the Fermi level, and states are counted down to −12 eV, or −17 for Sc 3d and Si 3p. A shell may have gaps between its marks, so its centre is a mean and needn't be a level. Weight in a distant band can pull a mark far out, and the centre too.", "Densities of states are of both spins, and are converged to about 5%, except beside narrow peaks and in dips. Those at the Fermi level are averaged over about 0.1 eV, so beside a steep edge they take in its tail.", "The rest of the states lies in shells that aren't named, such as most elements' outer s, or in no orbital, as between the atoms. Most metals' empty p shells aren't projected on, so their neighbours' counts and shares take in part of that weight.", "The d shell of Sc is wide enough to take in part of the neighbours' states, so its weight in the filled states and at the Fermi level can be too high.", "These states are calculated without spin–orbit coupling, which would split Au 5d."], "structure": {"cell": {"a": 4.189, "c": 6.906}, "sites": [["Sc", "1a", 0, 0, 0], ["Mg", "1b", 0, 0, 0.5], ["Au", "2h", "1/3", "2/3", 0.2832], ["Si", "2i", "2/3", "1/3", 0.1978]], "relaxed_in": "r²SCAN", "starting_structure": "a calculated one, made by putting other elements into a structure from the Materials Project or the Crystallography Open Database and relaxing it with the learned potential PET-OMat"}, "values": {"filled_shells": {"Sc 3d": {"electrons_per_atom": 2.1, "centre_eV": -2.28, "lower_mark_eV": -7.1, "upper_mark_eV": -0.3}, "Au 5d": {"electrons_per_atom": 9.6, "centre_eV": -5.44, "lower_mark_eV": -6.6, "upper_mark_eV": -3.6}, "Si 3p": {"electrons_per_atom": 3.3, "centre_eV": -3.45, "lower_mark_eV": -6.8, "upper_mark_eV": -0.7}}, "states_at_the_fermi_level_per_eV_per_atom": 0.3, "mean_states_per_eV_per_atom_in_ranges_from_the_fermi_level": {"−1.5 to 0 eV": 0.46, "−0.3 to 0 eV": 0.42, "0 to 0.3 eV": 0.22, "0 to 1.5 eV": 0.15}, "shares_at_the_fermi_level_percent": {"Si 3p": 31, "Sc 3d": 29, "Au 5d": 7, "the rest": 33}, "states_at_the_fermi_level_per_eV_per_atom_of_its_element": {"Sc 3d": 0.54, "Au 5d": 0.061, "Si 3p": 0.28}}, "ground_state": {"method": "r²SCAN", "program": "our DFT code", "energy_above_hull_meV_per_atom": 0, "magnetic_order": "none"}, "notes_on_the_results": {"notes": ["Within 1.5 eV of the Fermi level the density of states, per eV and atom and averaged over about 0.1 eV, is highest (0.63) at the upper end of that range. Within 1.5 eV of the Fermi level it is lowest (0.072) at +1.15 eV."]}, "run_times": {"this_property": ["Our DFT code, r²SCAN single point with density of states (6 atoms, 500 k-points, 3,240-point k-mesh for the density of states): 35 s on 4 vCPUs (AMD EPYC)."]}}